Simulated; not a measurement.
{"formula": "V4Mo4Cr", "space_group": "I4/mmm", "property": "orbital make-up of the electronic states", "method": {"name": "r²SCAN, with Löwdin's projections of the states", "program": "our DFT code", "known_error": "In our tests on 61 crystals, our DFT code and VASP agreed within 0.05 eV on a centre and 1 point on a share nine times in ten, but another choice of orbitals often changes a share by 10 to 60% of itself, and typically moves a centre by 0.1 eV, or by 0.3 for an early metal's d and 0.7 for a metal's p."}, "notes": ["Our DFT code projects the states on free atoms' orbitals, made orthogonal by Löwdin's method, and our own script averages over energy, so counts and shares are approximate.", "A shell's centre is the mean energy of the middle 80% of its filled states, over all its element's atoms, and its marks are the means around their 10% and 90% points. Its count includes its share of the bonds, so a formally empty shell has one too.", "Energies are from the Fermi level, and states are counted down to −17 eV. A shell may have gaps between its marks, so its centre is a mean and needn't be a level. Weight in a distant band can pull a mark far out, and the centre too.", "Densities of states are of both spins, and are converged to about 5%, except beside narrow peaks and in dips. Those at the Fermi level are averaged over about 0.1 eV, so beside a steep edge they take in its tail.", "The rest of the states lies in shells that aren't named, such as most elements' outer s, or in no orbital, as between the atoms. Most metals' empty p shells aren't projected on, so their neighbours' counts and shares take in part of that weight.", "The remaining notes are on the crystal's structure and ground state.", "r²SCAN puts the magnetic metals Cr, Fe and Co too low in energy beside many of their compounds, so one that has been made can seem unstable, most of all where that element is among its competing phases.", "r²SCAN can give a metal moments that are too large, or that the real one lacks, and can choose the wrong order."], "caution": "The crystal's structure or ground state is in some doubt; see the notes after the results.", "values": {"filled_shells": {"V 3d": {"electrons_per_atom": 3.9, "centre_eV": -1.61, "lower_mark_eV": -3.5, "upper_mark_eV": -0.4}, "Mo 4d": {"electrons_per_atom": 5.3, "centre_eV": -2.46, "lower_mark_eV": -4.1, "upper_mark_eV": -0.8}, "Cr 3d": {"electrons_per_atom": 5.2, "centre_eV": -1.59, "lower_mark_eV": -3.1, "upper_mark_eV": -0.4}}, "states_at_the_fermi_level_per_eV_per_atom": 0.67, "mean_states_per_eV_per_atom_in_ranges_from_the_fermi_level": {"−1.5 to 0 eV": 1.32, "−0.3 to 0 eV": 0.88, "0 to 0.3 eV": 0.52, "0 to 1.5 eV": 0.68}, "shares_at_the_fermi_level_percent": {"V 3d": 49, "Mo 4d": 24, "Cr 3d": 9, "the rest": 18}, "states_at_the_fermi_level_per_eV_per_atom_of_its_element": {"V 3d": 0.74, "Mo 4d": 0.37, "Cr 3d": 0.57}}, "structure": {"cell": {"a": 9.123, "c": 3.055}, "sites": [["V", "8h", 0.3368, 0.3368, 0], ["Mo", "8i", 0.3279, 0, 0], ["Cr", "2a", 0, 0, 0]], "relaxed_in": "r²SCAN", "starting_structure": "a calculated one from the Alexandria database"}, "ground_state": {"method": "r²SCAN", "program": "our DFT code", "energy_above_hull_meV_per_atom": 46, "magnetic_order": "ferrimagnetic", "kind_of_order_is_decided_in_this_method": false}, "notes_on_the_results": {"notes": ["Within 1.5 eV of the Fermi level the density of states, per eV and atom and averaged over about 0.1 eV, is highest (1.58) at −1.15 eV. Within 1.5 eV of the Fermi level it is lowest (0.45) at +0.30 eV.", "The remaining notes are on the crystal's structure and ground state.", "The magnetic order is undecided, since the lowest states are too close to rank with confidence."]}, "run_times": {"this_property": ["Our DFT code, r²SCAN single point with density of states (9 atoms, 12×12×12 k-mesh, 23×23×23 k-mesh for the density of states, spin-polarised): 2.5 min on 16 vCPUs (AMD EPYC)."]}}